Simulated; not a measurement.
{"formula": "Ca3Ni2Pt7", "space_group": "R-3m", "property": "orbital make-up of the electronic states", "method": {"name": "r²SCAN, with Löwdin's projections of the states", "program": "our DFT code", "known_error": "In our tests on 61 crystals, our DFT code and VASP agreed within 0.05 eV on a centre and 1 point on a share nine times in ten, but another choice of orbitals often changes a share by 10 to 60% of itself, and typically moves a centre by 0.1 eV, or by 0.3 for an early metal's d and 0.7 for a metal's p."}, "notes": ["Our DFT code projects the states on free atoms' orbitals, made orthogonal by Löwdin's method, and our own script averages over energy, so counts and shares are approximate.", "A shell's centre is the mean energy of the middle 80% of its filled states, over all its element's atoms, and its marks are the means around their 10% and 90% points. Its count includes its share of the bonds, so a formally empty shell has one too.", "Energies are from the Fermi level, and states are counted down to −12 eV. A shell may have gaps between its marks, so its centre is a mean and needn't be a level. Weight in a distant band can pull a mark far out, and the centre too.", "Densities of states are of both spins, and are converged to about 5%, except beside narrow peaks and in dips. Those at the Fermi level are averaged over about 0.1 eV, so beside a steep edge they take in its tail.", "The rest of the states lies in shells that aren't named, such as most elements' outer s, or in no orbital, as between the atoms. Most metals' empty p shells aren't projected on, so their neighbours' counts and shares take in part of that weight.", "The empty d shell of Ca is projected on for the shares, and not for the counts.", "The d shell of Ca is wide enough to take in part of the neighbours' states, so its weight at the Fermi level can be too high.", "These states are calculated without spin–orbit coupling, which would split Pt 5d.", "The remaining notes are on the crystal's structure and ground state.", "r²SCAN can give a metal moments that are too large, or that the real one lacks, and can choose the wrong order."], "values": {"filled_shells": {"Ni 3d": {"electrons_per_atom": 8.9, "centre_eV": -1.59, "lower_mark_eV": -3.9, "upper_mark_eV": -0.5}, "Pt 5d": {"electrons_per_atom": 9.1, "centre_eV": -3.44, "lower_mark_eV": -5.5, "upper_mark_eV": -1.2}}, "states_at_the_fermi_level_per_eV_per_atom": 0.47, "mean_states_per_eV_per_atom_in_ranges_from_the_fermi_level": {"−1.5 to 0 eV": 1.13, "−0.3 to 0 eV": 0.59, "0 to 0.3 eV": 0.46, "0 to 1.5 eV": 0.45}, "shares_at_the_fermi_level_percent": {"Pt 5d": 52, "Ni 3d": 22, "Ca 3d": 6, "the rest": 20}, "states_at_the_fermi_level_per_eV_per_atom_of_its_element": {"Ca 3d": 0.11, "Ni 3d": 0.62, "Pt 5d": 0.41}}, "structure": {"cell": {"a": 5.357, "c": 25.411}, "sites": [["Ca", "3a", 0, 0, 0], ["Ca", "6c", 0, 0, 0.1405], ["Ni", "6c", 0, 0, 0.3325], ["Pt", "3b", 0, 0, 0.5], ["Pt", "18h", 0.1657, 0.8343, 0.2541]], "relaxed_in": "r²SCAN", "starting_structure": "a calculated one from the Open Quantum Materials Database"}, "ground_state": {"method": "r²SCAN", "program": "our DFT code", "energy_above_hull_meV_per_atom": 23, "magnetic_order": "antiferromagnetic"}, "notes_on_the_results": {"notes": ["Within 1.5 eV of the Fermi level the density of states, per eV and atom and averaged over about 0.1 eV, is highest (1.60) at −1.45 eV. Within 1.5 eV of the Fermi level it is lowest (0.28) at +0.90 eV."]}, "run_times": {"this_property": ["Our DFT code, r²SCAN single point with density of states, 2 runs (24 atoms, 8×8×8 k-mesh, 14×14×14 k-mesh for the density of states, spin-polarised): 3.9 to 5.0 min each on 16 vCPUs (AMD EPYC).", "Of these, the runs added for the analysis of the shells (methods run: r²SCAN) used 79 vCPU-minutes.", "Of these, the runs added for the analysis of the Fermi level (methods run: r²SCAN) used 62 vCPU-minutes.", "A calculation may also rest on runs that weren't added for it."]}}